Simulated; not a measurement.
{"formula": "YCu4Al8", "space_group": "I4/mmm", "property": "surface energy and work function", "of": {"face": "(1 0 0)", "terminations": ["half a plane of Al, with Al at 0.59 Å and 4 Cu at 0.86 Å beneath it as cut", "half a plane of Al, with YAl4 at 1.32 Å beneath it as cut"]}, "method": {"name": "r²SCAN on a slab", "program": "dft", "known_error": "In our r²SCAN tests, work functions were 0.2 eV too low on average and up to 0.7 (37 faces of 16 crystals), and five elements' mean surface energies within 21% of measurement; compounds' are untested."}, "notes": ["The surface stress is rough: in our test on one face of a metal, it went from 0.8 to 1.9 N/m with the mesh and the thickness.", "The cut leaves half of one plane on each side, and a face that ends in a whole plane can have very different values.", "The cut breaks 22.5 Cu–Al (2.54 to 2.67 Å), 19.1 Al–Al (2.65 to 3.16 Å), 9.0 Y–Cu (3.34 Å) and 7.9 Y–Al (3.05 to 3.19 Å) bonds per nm², for the two new faces together.", "The slab's two sides differ, so its energy and stress are their means, and any pair of numbers is in the order of the terminations.", "The slab is bare and stoichiometric. A learned potential (PET-OMat) chose its cut and starting positions, from which r²SCAN relaxed it, with its middle held. A reconstruction may have been missed, and no other thickness was tried."], "structure": {"cell": {"a": 8.743, "c": 5.094}, "sites": [["Y", "2a", 0, 0, 0], ["Cu", "8f", 0.25, 0.25, 0.25], ["Al", "8i", 0.3484, 0, 0], ["Al", "8j", 0.2806, 0.5, 0]], "relaxed_in": "r²SCAN", "starting_structure": "a calculated one from the Materials Project", "slab": {"atoms": 78, "thickness_A": 13.1, "surface_cell": {"a": 8.74, "b": 10.19, "gamma": 90.0}}}, "values": {"mean_surface_energy_J_per_m2": 1.18, "work_function_eV": [4.48, 4.07], "mean_tensile_surface_stress_averaged_over_directions_N_per_m": 2.4, "outer_atoms_move_out_from_slab_middle_A": [{"Al": -0.21}, {"Al": 0.07}]}, "ground_state": {"method": "r²SCAN", "program": "dft", "energy_above_hull_meV_per_atom": 0, "magnetic_order": "none"}, "notes_on_the_results": {"notes": ["Another cut of this face gives 1.09 J/m², as the mean of its two sides."]}, "run_times": {"this_property": ["The learned potential PET-OMat, first guess at the structure, which DFT may not use (13 atoms): 10 s on 4 vCPUs (AMD EPYC).", "The learned potential PET-OMat, screening and relaxations of candidate slabs, 3 runs (at most 112 atoms): from 43 s (1 face) to 2.9 min (12 faces) on 16 vCPUs (Intel Xeon), summing to 4.6 min.", "r²SCAN relaxation in a fixed cell, 6 runs (cell with vacuum): from 31 s (26 atoms, 64 k-points, 4 steps) to 3.4 min (78 atoms, 20 k-points, 6 steps) on 16 vCPUs (AMD EPYC), summing to 9.6 min.", "r²SCAN single point, 12 runs: from 14 s (13 atoms, 11×11×11 k-mesh) to 4.4 min (78 atoms, 45 k-points, cell with vacuum) on 16 vCPUs (AMD EPYC), summing to 17 min.", "Together these used 8.3 vCPU-hours.", "These runs were for 6 cuts of its faces together."]}}